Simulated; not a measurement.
{"property": "XPS core-level shifts at a defect", "host": "β-Ga₂O₃", "formula": "Ga2O3", "space_group": "C2/m", "defect": "Al on a site of Ga next to Al on a site of Ga", "symbol": "Al_Ga–Al_Ga(0)", "charge": 0, "series": ["Core-level shifts of Al in β-Ga₂O₃", "Core-level shifts of the host's atoms around a guest on a site of Ga next to Al on a site of Ga in β-Ga₂O₃"], "method": "Every value is calculated by DFT, and not measured, in the plane-wave PAW program VASP 6.6.1. The cell has 170 sites, on a lattice from r²SCAN in our DFT code, with one mean-value k-point, a cutoff of 410 eV, a finer grid for the density than usual and the PAW files Al_GW, Ga_d_GW and O. The start is the lowest state of this charge in an earlier search of many sites, shapes and spins, in r²SCAN and HSE06. Its relaxation is in the meta-GGA r²SCAN, as a closed shell. That state's bonds, charges and core levels are used to choose at most three atoms, within 5.5 Å of the defect. On that structure, r²SCAN, the screened hybrid HSE06 and the GGA PBEsol give each one's binding energy as the difference of two total energies (ΔSCF), without and with a whole core hole. Its electron leaves the cell, the valence electrons relax, and the atoms and the other core electrons are held. The hole has no spin, and there is no spin–orbit coupling. Such an energy holds a constant of the PAW file, so only its shift is given, from a reference in the same supercell. Our own code aligns each cell with the perfect one by its far atoms' core levels, and takes out the potential of a charged defect's images, as Kumagai and Oba's point charges (Phys. Rev. B 89, 195205) in the crystal's calculated static permittivity. Bader charges are from critic2, with the smooth valence density summed in the whole density's basins, so they can differ from all-electron ones. The warm-ups start from neutral atoms' density, which in a charged cell draws a harmless warning from VASP's mixer (BRMIX).", "definitions": "A positive shift is to a higher binding energy. It's that between two peaks of one sample, with one Fermi level, in the limit of few defects. A defect that moves the Fermi level also moves all the peaks together, which isn't counted. A charged defect's own potential is counted, with no screening by free carriers or by a nearby defect of the other sign. The initial-state part is from the Kohn–Sham core level in the ground state, and the screening part is the rest, which is negative where the electrons screen the hole better than at the reference. The final state is the one that an SCF with a closed shell reached, and there are no satellites, widths or intensities. Few atoms lie beside a dilute defect, so a shift doesn't show that its peak could be seen. A small v is a vacancy.", "lab_check": "This method missed its lab check, whose mark was a mean miss of 25%. On 36 shifts of a host's atom with one or two known bonds changed, r²SCAN's mean miss was 0.63 eV, or 56% of the measured shifts' mean size (59% in HSE06 and 52% in PBEsol). Of the 34 that were measured at 0.3 eV or more, it gave 33 the right sign and 1 almost no shift, but it gave the smaller shift of Si–H in silicon the wrong sign. All are lines of O, C, Si, Ge or As, so no metal's line was checked, and none was measured at a lone defect in a bulk crystal. They are of the same bond at a surface, at an interface or in a film, where its strain, screening and charge differ. Our shift was too large in 13 of the 14 where our defect was charged (mostly O–H), and too small in 15 of the 22 where it was neutral. On 6 shifts between two forms of a guest, mostly in heavily doped or implanted samples, r²SCAN's mean miss was 2.55 eV (89%), with every sign right. Most of that miss is from two shifts in SiO₂ between forms of opposite charge, which it made about 2.5 times too large.", "known_error": "In our tests in r²SCAN, a cell about twice as large moved 35 shifts at 16 charged defects by a mean 0.02 eV (1.5% of their mean size) and at most 0.08, and 12 shifts at 6 neutral ones by a mean 0.04 eV (6%) and at most 0.15, at a deep defect in silicon. A cutoff of 600 eV with harder PAW files for the light elements moved 20 shifts by a mean 0.01 eV (0.7%). Like atoms' core levels in the perfect cells differ by up to 0.04 eV, and mostly by under 0.01, so a shift of under 0.1 eV means little. Searching 61 defects again, with three times the random moves, found a lower state at 7 of their 183 stable charges (4%).", "notes": ["In our tests on a few gas molecules, the frozen core of this PAW file for Al put two Al 2p shifts a mean 0.15 eV (12%) off all-electron ΔSCF's in PySCF."], "lines": [{"line": "Al 2p", "atom": "Al1", "which": "the defect's own Al", "neighbours_in_r²SCAN": "6 O at 1.88 to 2.01 Å", "Bader_charge_in_r²SCAN_e": 2.53, "against": "the line of Al_Ga(0) in the same crystal", "shift_eV": {"r²SCAN": 0.02, "HSE06": 0.02, "PBEsol": 0.02}, "agreement_between_methods": "The three methods agree that it's within 0.1 eV of zero. They span 0.00 eV.", "parts_in_r²SCAN_eV": {"initial_state": 0.02, "screening": 0.0}, "alignment_and_images_included_in_r²SCAN_eV": -0.01, "reference_sites_in_r²SCAN": [{"neighbours": "6 O at 1.88 to 2.00 Å", "Bader_charge_e": 2.53}]}, {"line": "O 1s", "atom": "O9", "which": "the O whose bonds the defect changes most, or one of several such, which is on or near a site of its own, 2.0 Å from the nearest part of the defect", "neighbours_in_r²SCAN": "2 Ga at 1.87 to 2.09 Å and 2 Al at 1.95 to 2.01 Å", "Bader_charge_in_r²SCAN_e": -1.47, "against": "the line of O on the same kind of site in the perfect crystal", "shift_eV": {"r²SCAN": 0.09, "HSE06": 0.07, "PBEsol": 0.08}, "shift_from_the_mean_line_of_all_its_sites_eV": {"r²SCAN": 0.19, "HSE06": 0.18, "PBEsol": 0.19}, "agreement_between_methods": "The three methods agree that it's within 0.1 eV of zero. They span 0.02 eV.", "parts_in_r²SCAN_eV": {"initial_state": -0.21, "screening": 0.3}, "alignment_and_images_included_in_r²SCAN_eV": -0.02, "reference_sites_in_r²SCAN": [{"is_this_atom's": true, "share": 0.33, "neighbours": "4 Ga at 1.87 to 2.08 Å", "Bader_charge_e": -1.31, "shift_from_the_mean_eV": 0.1}, {"share": 0.33, "neighbours": "3 Ga at 1.84 to 1.94 Å", "Bader_charge_e": -1.3, "shift_from_the_mean_eV": 0.12}, {"share": 0.33, "neighbours": "3 Ga at 1.84 to 1.94 Å", "Bader_charge_e": -1.3, "shift_from_the_mean_eV": -0.22}]}], "structure_in_r²SCAN": {"shape": "One Al lies on a 6-fold site of Ga, with 6 O at 1.88 to 2.01 Å. One Al lies on a 6-fold site of Ga, with 6 O at 1.88 to 2.01 Å. Those two atoms are 3.04 Å apart. The site of Ga that holds Al is of kind 2 of 2, which has 6 O at 1.94 to 2.08 Å in the perfect crystal. The site of Ga that holds Al is of kind 2 of 2, which has 6 O at 1.94 to 2.08 Å in the perfect crystal.", "largest_force_eV_per_Å": 0.02, "triplet_above_the_closed_shell_at_this_structure_and_k_point_eV": 3.62, "nearest_and_most_shifted_atoms": {"columns": "atom, x, y and z (Å from the defect's middle), Bader charge (e), and initial-state shift (eV; Al 2p, Ga 2p and O 1s) from its own site in the perfect crystal, or for one of the defect's own atoms from its reference", "rows": ["Al1 0.855 0.752 1.010 +2.53 +0.02", "Al2 -0.855 -0.752 -1.010 +2.53 +0.02", "O3 -0.540 0.694 -2.167 -1.40 -0.18", "O4 0.540 -0.694 2.167 -1.40 -0.18", "O5 -2.706 -0.756 -1.341 -1.39 -0.11", "O6 2.707 0.757 1.340 -1.39 -0.11", "O7 0.525 2.204 2.167 -1.40 -0.16", "O8 -0.525 -2.204 -2.167 -1.40 -0.16", "O9 -0.986 0.705 0.363 -1.47 -0.21", "O10 0.986 -0.705 -0.363 -1.46 -0.20", "O11 -1.027 -2.211 0.337 -1.38 -0.06", "O12 1.028 2.211 -0.337 -1.38 -0.06", "Ga13 0.853 -2.252 1.043 +1.99 +0.03", "Ga14 -0.850 2.253 -1.043 +1.99 +0.03", "Ga15 -0.855 -3.773 -1.055 +1.99 +0.04", "Ga16 0.854 3.774 1.055 +1.99 +0.04"]}, "references": {"Al_Ga(0)": "One Al lies on a 6-fold site of Ga, with 6 O at 1.88 to 2.00 Å. The site of Ga that holds Al is of kind 2 of 2, which has 6 O at 1.94 to 2.07 Å in the perfect crystal."}, "primitive_cell_Å": ["0.0000 3.0398 0.0000", "-1.3888 0.0000 5.6410", "6.1283 -1.5199 0.0022"], "supercell_matrix": [[-2, -2, -1], [-4, 1, 0], [1, -1, -2]], "nearest_image_Å": 12.6}, "run_times": ["r²SCAN relaxation in VASP, with core levels and a triplet's single point, 2 runs (170 atoms): 1,736 to 2,228 s each on 16 vCPUs (AMD EPYC).", "r²SCAN relaxation of the perfect cell in VASP, with core levels (170 atoms): 1,010 s on 16 vCPUs (AMD EPYC).", "r²SCAN single point in VASP, and its Bader charges in critic2, 3 runs (170 atoms): 614 to 876 s each on 16 vCPUs (AMD EPYC, Intel Xeon).", "r²SCAN single points without a core hole and with each, in VASP, from a semilocal warm-up, 3 runs (170 atoms): 685 to 1,488 s each on 16 vCPUs (AMD EPYC).", "HSE06 single point without a core hole, in VASP, from a semilocal warm-up, 3 runs (170 atoms): 2,395 to 2,539 s each on 16 vCPUs (AMD EPYC).", "HSE06 single point with a core hole, in VASP, from a semilocal warm-up, 6 runs (170 atoms): 2,267 to 3,707 s each on 16 vCPUs (AMD EPYC, Intel Xeon).", "PBEsol single points without a core hole and with each, in VASP, from a semilocal warm-up, 3 runs (170 atoms): 481 to 742 s each on 16 vCPUs (AMD EPYC).", "PBEsol single point without a core hole, in VASP, from a semilocal warm-up (170 atoms): 371 s on 16 vCPUs (AMD EPYC)."]}